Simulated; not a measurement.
{"formula": "PdF4", "space_group": "Fdd2", "property": "point defect", "of": {"defect": "interstitial Cu"}, "method": {"name": "r²SCAN supercell at one k-point, searched from several starting structures in PBEsol, relaxed in VASP, given its energies by single points in our DFT code, corrected for its size, and set against HSE06's band edges", "program": "VASP 6.6.1 for the supercells' structures, with our DFT code for their energies, our DFT code for the band edges and the permittivity, and pydefect 0.10.1 for the correction", "known_error": "Twenty-nine levels of Ti to Cu, nearly all in tetrahedral semiconductors, were 0.2 eV from measured ones on average, but both in gaps of over 3.5 eV were 0.8 too high; formation energies were 0.5 eV off for Schottky and Frenkel pairs, nearly all in halides, and a like calculation of neutral oxygen vacancies was 0.8 eV off. All those tests but the oxygen vacancies' had VASP's energies for the supercells, and not our DFT code's. The cells weren't relaxed again in our DFT code, which would usually change the energies only slightly."}, "notes": ["Charges from +3 to −1 were calculated, in a supercell of 80 atoms whose images lie 10.8 Å apart. There, at one mean-value k-point, away from Γ, VASP relaxed 18 defect structures with PBEsol, and then, with r²SCAN, the best at each charge that the defect held. A relaxation stops, often at its first step in the second functional, once it is predicted to gain under 4 meV more in the first or 8 meV in the second, and that gain is counted. One that runs out of steps may have up to 50 meV left. The size correction (after Kumagai and Oba) uses a static permittivity of 3.6 to 5.6 by axis.", "Where Cu has a partly filled d or f shell, its levels are less sure, since r²SCAN misplaces such a shell.", "The remaining notes are on the crystal's structure and ground state.", "In our tests on compounds of Rh, Ir, Pd, Pt or Au with oxygen or a halogen, the gap in r²SCAN was typically 30 to 50% narrower than HSE06's, which may itself be too wide."], "caution": "Some of these results are doubtful; see the notes after them.", "values": {"host_band_gap_eV": 2.98, "stable_charges": [1, 0], "further_charges_may_be_stable": true, "transition_levels": [{"charges": "+1/0", "above_valence_band_eV": null, "below_conduction_band_eV": null}], "formation_energy_with_fermi_level_at_valence_band_top_eV": {"+2": 0.61, "+1": 0.27, "0": null}, "formation_energy_with_fermi_level_in_mid_gap_eV": 1.76, "growth_for_these_energies": {"chemical_potentials_from_elements_at_0_K_eV": {"Cu": -4.32}, "in_equilibrium_with": ["solid PdF₃ from our own calculations", "solid CuPdF₆ (structure by analogy)"]}, "unpaired_electrons": {"+1": 0, "0": 1}}, "structure": {"cell": {"a": 9.16, "b": 9.426, "c": 5.794}, "sites": [["Pd", "8a", 0, 0, 0], ["F", "16b", 0.1132, 0.0895, 0.7807], ["F", "16b", 0.1144, 0.0915, 0.2589]], "relaxed_in": "r²SCAN", "starting_structure": "a measured one from the Crystallography Open Database"}, "ground_state": {"method": "r²SCAN", "program": "our DFT code", "energy_above_hull_meV_per_atom": 0, "magnetic_order": "none"}, "notes_on_the_results": {"notes": ["Aligned by the mean electrostatic potential, HSE06's valence-band top lies 1.24 eV below r²SCAN's, and its conduction-band bottom 0.51 eV above r²SCAN's, whose gap is 1.23 eV with the supercell's settings. Unless it is said below, a deep level stays put while those edges move, so its depth changes by that edge's shift.", "The formation energies and levels are from single points in our DFT code with r²SCAN, at the same k-point, on the structures that VASP relaxed: the perfect cell's and the defect's at charges of +3, +2, +1, 0 and −1, and also as the trapped electron distorts it. The elements' energies are our DFT code's too, as the chemical potentials are. The structures, the spins, the orbitals that decide which states count and the relaxation that follows a capture are VASP's. So are r²SCAN's own gap and band edges above.", "It isn't known whether the defect can turn negative.", "At a charge of +1, it has 6 F at 1.89 to 2.06 Å. At a charge of 0 the defect has the localised electron. 44% of its orbital is on one Pd, with 19% in all on two F nearby. The Pd's 6 bonds to F, of 1.90 to 1.98 Å, lengthen by between 0.01 and 0.09 Å.", "At a charge of +3 it or the atoms near it can rearrange, but the best such structure that was found misses being stable by 0.57 eV where it comes nearest: it has 5 F at 1.86 to 2.14 Å.", "By these energies the crystal can't form from F₂ at 1000 K and 1 bar (−1.09 eV for F), so the growth that needs the least of that gas is taken, whether or not it is the best. From its element at 0 K, whatever else that would form, it costs 4.32 eV less.", "The following capture's numbers are only for information, and aren't settled, since the energy of one of its two charges isn't. At a charge of 0 the defect can capture a hole from the valence-band top, which frees 1.82 eV. The atoms then move, by 1.2 amu^½ Å in mass-weighted distance, and give 0.21 eV to phonons, so the emission peaks at 1.61 eV. Of that relaxation, 0.06 eV is the correction for the cell's size, mostly for the ions' polarisation beyond it. The motion and its forces are only those within the cell. By the forces that set off that motion, the phonons' mean energy is 49 meV, and so the Huang–Rhys factor is 4.3. That makes the band 0.24 eV wide at half its height in the cold, and 0.28 eV at 300 K. The two states' parabolas cross 3.0 eV up, which is the classical barrier to capture without light. Any error in HSE06's gap passes into these energies.", "These further numbers aren't settled. A state at a charge of −1 isn't counted, since this method can't put a further, loosely held electron on the same footing as the trapped first one. If it is counted, then by r²SCAN's own states, at +3, +2, +1, 0 and −1, without the trapped one, (0/−1) lies 0.39 eV below the conduction-band bottom. A carrier in a wide orbital is counted from its band edge there, and moves with it from r²SCAN to HSE06. The energy of so spread an electron depends on the cell. At its one k-point, the perfect crystal's lowest empty level lies 0.01 eV above the conduction-band bottom.", "At a charge of 0 the electron is loosely trapped. In our tests such ones came out up to 1.1 eV deeper than in HSE06, so that charge's energy and levels aren't settled.", "These numbers aren't settled, and are only for information. With the Fermi level at the valence-band top, the formation energy came out at 0.84 eV at a charge of +3 and 2.09 eV at 0. A localised carrier's energy is from an orbital of the distorted cell without it, and moves with its band edge from r²SCAN to HSE06. Counted from the valence-band top, the runs put the level (+1/0) at 1.82 eV.", "At a charge of +2, where it isn't stable, the last carriers may be the band's own, which only so small a cell holds near the defect. The size correction reaches 1.8 eV, so the energy at a charge of +2 is less sure. Only its likeliest places were calculated, so a lower one may have been missed. Only the nearest neighbours are listed, so longer bonds may be left out. In such a compound of Pd, HSE06's gap may be too wide as well as too narrow, and the levels' depths err with it. The edges' error also passes into the formation energies of charged states, and of those with a shallow or localised carrier."]}, "run_times": {"this_property": ["Our DFT code, r²SCAN single point (10 atoms, 72 k-points): 7 s on 4 vCPUs (AMD EPYC).", "Our DFT code, HSE06 single point with band energies (10 atoms, 5×5×5 k-mesh, bands at 3 k-points): 62 s on 16 vCPUs (AMD EPYC).", "Our DFT code, r²SCAN single point with band energies (10 atoms, 189 k-points, bands at 4 k-points): 12 s on 4 vCPUs (AMD EPYC).", "Our DFT code, r²SCAN DFPT Γ-point phonons, permittivity and Born charges with their ground state (10 atoms, 6×6×6 k-mesh, further k-points of its own for the field's response): 29 s on 16 vCPUs (AMD EPYC).", "pydefect, finite-size charge corrections, 29 runs: 2 to 3 s each on 4 vCPUs, summing to 67 s.", "Our DFT code, r²SCAN single point, 7 runs (1 k-point): from 24 s (81 atoms, charged cell) to 78 s (81 atoms, spin-polarised, charged cell) on 4 vCPUs (Intel Xeon), summing to 5.7 min.", "Our DFT code, r²SCAN single point with band energies (10 atoms, 189 k-points, bands at 18 k-points): 12 s on 4 vCPUs (Intel Xeon).", "Its runs, timed or not, include those on the perfect crystal, and any on an element, but not those behind its hull of competing phases."]}}